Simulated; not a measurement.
{"formula": "SrSnI4", "space_group": "C2/m", "property": "band gap", "method": {"name": "HSE06, without phonons or spin–orbit coupling, but for the values that name the coupling", "program": "dft", "known_error": "In our tests on 31 oxides and halides of Zn, Cd, Ga, In, Ge, Sn or Sb, HSE06's gap was nearly always narrower than the measured one, by 0.55 eV on average."}, "notes": ["The change that spin–orbit coupling makes to the gap is from HSE06 made self-consistent with it.", "Coordinates of k are in the reciprocal axes of the conventional cell."], "structure": {"cell": {"a": 16.067, "b": 4.606, "c": 8.037, "beta": 119.8}, "sites": [["Sr", "2a", 0, 0, 0], ["Sn", "2d", 0, 0.5, 0.5], ["I", "4i", 0.1304, 0, 0.7898], ["I", "4i", 0.3692, 0, 0.6946]], "relaxed_in": "r²SCAN+rVV10", "starting_structure": "a calculated one, made by putting other elements into a structure from the Materials Project or the Crystallography Open Database and relaxing it with the learned potential PET-OMat"}, "values": {"band_gap_eV": 2.85, "gap_type": "indirect", "valence_top_at": "zone-boundary point k = (0, 0, 0.5)", "conduction_bottom_at": "zone-boundary point k = (1, 0, 0)", "least_direct_gap_eV": 2.97, "least_direct_gap_at": "zone-boundary point k = (0, 0, 0.5)", "band_gap_with_spin_orbit_eV": 2.68, "least_direct_gap_with_spin_orbit_eV": 2.8}, "ground_state": {"method": "r²SCAN+rVV10", "program": "dft", "energy_above_hull_meV_per_atom": 10, "band_gap_eV": 2.45, "band_gap_with_spin_orbit_eV": 2.3, "magnetic_order": "none"}, "run_times": {"this_property": ["HSE06 single point with band energies, 2 runs (6 atoms): 17 s (16 k-points, bands at 1 k-point) and 21 s (45 k-points, bands at 7 k-points) on 16 vCPUs (Intel Xeon).", "HSE06+SOC single point with band energies (6 atoms, 16 k-points, bands at 1 k-point): 42 s on 16 vCPUs (AMD EPYC).", "Together these used 21 vCPU-minutes."]}}